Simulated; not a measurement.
{"formula": "Rb2RuCl6", "space_group": "Fm-3m", "property": "effective masses", "method": {"name": "r²SCAN+rVV10 without spin–orbit coupling or phonons, as the bare bands' conductivity masses, averaged over each edge's carriers at 300 K", "program": "The DFT code and BoltzTraP2 26.3.1"}, "notes": ["The distance to the next band is the least at one k-point, among the states within 0.1 eV of the edge.", "The masses are averaged over magnetic domains.", "A density-of-states mass is that of one band with both spins which would hold as many carriers.", "The moments are held in their order, which a real crystal may have lost at 300 K. Another order, even of nearly the same energy, can halve or double a heavy mass.", "Coordinates of k are in the reciprocal axes of the conventional cell.", "The remaining notes are on the crystal's structure and ground state.", "Without a U, the gap in r²SCAN+rVV10 of a compound with moments on an open d shell can be several times too narrow.", "r²SCAN+rVV10 can choose the wrong magnetic order, or give one to a crystal that really has none."], "caution": "Some of these results are doubtful; see the notes after them.", "structure": {"cell": {"a": 9.806}, "sites": [["Rb", "8c", 0.25, 0.25, 0.25], ["Ru", "4a", 0, 0, 0], ["Cl", "24e", 0.2383, 0, 0]], "relaxed_in": "r²SCAN+rVV10", "starting_structure": "a calculated one, made by putting other elements into a structure from the Materials Project or the Crystallography Open Database and relaxing it with the learned potential PET-OMat"}, "values": {"electron_mass_mₑ": 3.3, "electron_density_of_states_mass_mₑ": 3.3, "effective_density_of_conduction_states_at_300_K_per_cm3": 1.5e+20, "conduction_bottom_at": "Γ", "distance_to_the_next_conduction_band_of_its_spin_eV": 0.0, "distance_to_the_conduction_bottom_of_the_other_spin_eV": 1.21, "hole_mass_mₑ": 5.8, "hole_density_of_states_mass_mₑ": 8.7, "effective_density_of_valence_states_at_300_K_per_cm3": 6.4e+20, "valence_top_at": "near k = (0.95, 0.5, 0.05)", "distance_to_the_next_valence_band_of_its_spin_eV": 1.06, "distance_to_the_valence_top_of_the_other_spin_eV": 0.55}, "ground_state": {"method": "r²SCAN+rVV10", "program": "dft", "energy_above_hull_meV_per_atom": 0, "magnetic_order": "ferromagnetic", "kind_of_order_is_decided_in_this_method": false}, "notes_on_the_results": {"notes": ["Two bands of one spin meet at the conduction bottom, to within 5 meV.", "The gap of these bands, 0.31 eV, is well under HSE06's, 1.69, so their edges may be other states than the real ones, or have other shapes.", "The remaining notes are on the crystal's structure and ground state.", "The magnetic order is undecided, since the lowest states are too close to rank with confidence.", "A distortion to a lower symmetry strains the crystal by up to 0.4%, which is averaged out in the structure that is given.", "The ground state leaves out spin–orbit coupling, which is strong on Ru, and can change or remove the moments, and with them the order and any gap."], "on_the_method": {"known_error": "We have no test on magnets or on bands as narrow as its electrons' and holes', whose masses depend strongly on the functional, and whose real carriers often hop as small polarons."}}, "run_times": {"this_property": ["r²SCAN+rVV10 single point with band energies, 5 runs (9 atoms, 196 k-points, spin-polarised): from 11 s (bands at 32 k-points) to 39 s (bands at 190 k-points) on 16 vCPUs, summing to 2.4 min.", "r²SCAN+rVV10 single point with band energies (9 atoms, 196 k-points, bands at 1 k-point, spin-polarised): 28 s on 4 vCPUs (Intel Xeon).", "BoltzTraP2, band interpolation and Boltzmann transport (9 atoms, 3 bands, 379 irreducible k-points): 3 s on 4 vCPUs (AMD EPYC).", "Together these used 40 vCPU-minutes."]}}